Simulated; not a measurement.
{"formula": "NiAuI4", "space_group": "C2/m", "property": "relaxed structure and formation energy", "method": {"name": "r²SCAN+U+rVV10 (U = 2.4 eV on Ni)", "program": "our DFT code", "known_error": "On oxides and halides with a U in our tests, it missed measured formation enthalpies by 0.03 eV per atom and volumes by 2% on average. Its competing phases and elements may have used any of our builds. Put on one zero, their energies agreed within 0.13 meV per atom in nine of ten, but about one magnetic run in fifty ended in another state."}, "notes": ["A learned potential took the relaxation's first steps, and DFT finished it. No distortion of lower symmetry was looked for, except any that an order of spins or orbitals brings, so the crystal may be unstable against one.", "The hull is built from a list of measured and predicted phases of these elements, in the same method. Most of those were relaxed by a learned potential and then loosely by DFT, which in a few left the potential's cell as it was.", "The energies of the metals with a U, and of O₂, F₂ and Cl₂, each have a shift that is fitted to measured formation enthalpies.", "A label such as I1 counts that element's sites, in the structure's order.", "The formation energy is relative to Ni's fitted energy, fcc Au and solid I₂.", "Our list of phases has no other structure of this formula, so none was compared.", "r²SCAN+U+rVV10 can choose the wrong magnetic order, or give one to a crystal that really has none."], "caution": "Some of these results are doubtful; see the notes after them.", "values": {"formation_energy_eV_per_atom": -0.097, "energy_above_hull_meV_per_atom": 67, "band_gap_eV": 0.0, "states_at_fermi_level_per_eV_per_atom": 0.22, "unenhanced_sommerfeld_coefficient_mJ_per_K2_per_mol_of_atoms": 0.51, "density_g_per_cm3": 6.59, "volume_Å3_per_atom": 32.07, "magnetic_order": "antiferromagnetic", "kind_of_order_is_decided_in_this_method": true, "net_moment_μB_per_formula_unit": 0.0, "formation_energy_with_spin_orbit_eV_per_atom": -0.08, "band_gap_with_spin_orbit_eV": 0.0, "states_at_fermi_level_with_spin_orbit_per_eV_per_atom": 0.29, "dimensions_of_bonding": 2, "is_polar": false, "nearest_neighbours_Å": {"Ni–I": 2.73, "Au–I": 2.77}, "neighbours": {"Ni": "6 I (4 at 2.73 and 2 at 2.89 Å) [NiI₆ octahedron, angles 87 to 93°]", "Au": "6 I (4 at 2.77 and 2 at 3.33 Å) [AuI₄ square]", "I1": "2 Au at 2.77 Å and 1 Ni at 2.89 Å", "I2": "2 Ni at 2.73 Å (93° apart) and 1 Au at 3.33 Å"}, "shortest_distances_of_other_pairs_Å": {"Ni–Ni": 3.97, "Au–Au": 3.97}, "lowest_mixture_of_other_formulas": [{"formula": "NiI2", "space_group": "R-3m", "share_of_atoms": 0.5, "formation_energy_eV_per_atom": -0.283, "structure_is_from": "the Materials Project"}, {"formula": "AuI3", "space_group": "P2_1/c", "share_of_atoms": 0.444, "formation_energy_eV_per_atom": -0.049, "structure_is_by_analogy": true}, {"formula": "Au", "share_of_atoms": 0.056}], "energy_above_that_mixture_meV_per_atom": 67}, "structure": {"cell": {"a": 14.538, "b": 3.966, "c": 7.443, "beta": 116.29}, "sites": [["Ni", "2a", 0, 0, 0], ["Au", "2d", 0, 0.5, 0.5], ["I", "4i", 0.1135, 0, 0.432], ["I", "4i", 0.3715, 0, 0.0026]], "relaxed_in": "r²SCAN+U+rVV10 (U = 2.4 eV on Ni)", "before_relaxation": {"source": "a calculated one from the Alexandria database", "space_group": "C2/m", "cell": {"a": 14.299, "b": 3.835, "c": 9.564, "beta": 108.01}, "sites": [["Ni", "2a", 0, 0, 0], ["Au", "2d", 0, 0.5, 0.5], ["I", "4i", 0.1367, 0, 0.4993], ["I", "4i", 0.3959, 0, 0.0418]]}}, "notes_on_the_results": {"notes": ["The values with spin–orbit coupling rest on a further run, with no atom moved and the spins started along c. All the others leave it out. In our tests on six compounds, our DFT code and VASP differed by 0.01 eV per atom on average in the coupling's effect on the formation energy. The coupling's change in the states at the Fermi level is only rough, above all near a band's edge, since its tetrahedra aren't corrected for the bands' curvature.", "The states at the Fermi level are averaged over about 0.1 eV. Its bands overlap so little that this average may be what gives it most of them, so they and the Sommerfeld coefficient are only rough.", "The crystal's relaxation moved far from the starting structure.", "Through its 6 I, Ni shares edges with 2 Ni and 4 Au. Through its 6 I, Au shares edges with 4 Ni and 2 Au.", "The strongest bonds, judged by their lengths, form layers, and the shortest contact between those is I–I at 4.04 Å.", "Occupations of the d shells' natural orbitals, out of 1 for each spin, with U = 2.4 eV on Ni: Ni, majority 1.00 × 5 and minority 0.99 × 3, 0.31, 0.18.", "The electrons with a U may settle in several states, and this is the lowest that a search found in this cell.", "It has no gap, as the valence and conduction bands overlap, by at least 0.05 eV.", "With spin–orbit coupling it has no gap, as the valence and conduction bands overlap by at least 0.10 eV. Without it there is none, as they overlap by at least 0.05 eV. The two overlaps come from different k-points, so a change in them needn't all be the coupling's.", "The crystal comes out as a metal with its U, which suits insulators: a U favours moments, and an order of charges or orbitals that would open a gap can be missed."]}, "run_times": {"relaxation_and_ground_state": ["The learned potential PET-OMat, first guess at the structure, which DFT may not use (6 atoms): 8 s on 4 vCPUs (AMD EPYC).", "Our DFT code, r²SCAN+U+rVV10 single point, 20 runs: from 5 s (6 atoms, 144 k-points, light settings) to 48 s (6 atoms, 144 k-points, spin-polarised, light settings) on 4 vCPUs (AMD EPYC), summing to 5.9 min.", "Our DFT code, r²SCAN+U+rVV10 single point, 21 runs (light settings): from 8 s (6 atoms, 160 k-points, spin-polarised) to 43 s (12 atoms, 60 k-points, spin-polarised) on 16 vCPUs, summing to 6.6 min.", "Our DFT code, r²SCAN+U+rVV10 relaxation, 17 runs: from 15 s (6 atoms, 180 k-points, 9 steps) to 9.4 min (6 atoms, 640 k-points, spin-polarised, 10 steps) on 16 vCPUs, summing to 49 min.", "Our DFT code, r²SCAN+U+rVV10 search for the lowest filling of the orbitals (12 atoms, 6 k-points, spin-polarised, light settings): 22 s on 4 vCPUs (AMD EPYC).", "Our DFT code, r²SCAN+U+rVV10 search for the lowest filling of the orbitals (12 atoms, 6 k-points, spin-polarised, light settings): 17 s on 16 vCPUs (Intel Xeon).", "Our DFT code, r²SCAN+U+rVV10 single point, 30 runs (spin-polarised): from 5 s (12 atoms, 16 k-points, light settings) to 96 s (12 atoms, 72 k-points, light settings) on 16 vCPUs (Intel Xeon), summing to 13 min.", "Our DFT code, r²SCAN+U+rVV10 relaxation, 16 runs (spin-polarised): from 22 s (6 atoms, 200 k-points, 2 steps) to 4.9 min (12 atoms, 100 k-points, 10 steps) on 16 vCPUs (Intel Xeon), summing to 26 min.", "Our DFT code, r²SCAN+U+rVV10 single point with band energies, 2 runs (12 atoms, 320 k-points, spin-polarised): 92 s (bands at 40 k-points) and 2.9 min (bands at 182 k-points) on 16 vCPUs (Intel Xeon).", "Our DFT code, r²SCAN+U+rVV10 single point with density of states (12 atoms, 48 k-points, 384-point k-mesh for the density of states, spin-polarised): 77 s on 16 vCPUs (Intel Xeon).", "Our DFT code, r²SCAN+U+rVV10+SOC single point with density of states (12 atoms, 48 k-points, 384-point k-mesh for the density of states): 11 min on 16 vCPUs (Intel Xeon).", "Our DFT code, r²SCAN+U+rVV10+SOC single point with band energies (12 atoms, 48 k-points, bands at 14 k-points): 4.9 min on 16 vCPUs (Intel Xeon).", "Together these used 31 vCPU-hours."]}}